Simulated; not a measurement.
{"formula": "TiMn2Ga4", "space_group": "I4/mmm", "property": "electric field gradients and quadrupole couplings", "method": {"name": "r²SCAN", "program": "dft", "known_error": "In our tests on 74 crystals, none a known magnet or with a U, 83 quadrupole couplings lay typically 10% from the measured ones, but small ones can be far off, and in four salts with nearly degenerate d orbitals Fe's Mössbauer splittings were mostly 1.6 to 3 times too large."}, "notes": ["The gradients are for atoms at rest. Vzz is the tensor's principal value of largest size. A coupling is the size of eQVzz/h, for the isotope's tabulated quadrupole moment Q (Stone, IAEA, INDC(NDS)-0833, 2021).", "The gradients are those of the magnetic state, whose order, uneven filling of the orbitals or slight distortion can give a site a gradient or an asymmetry that the structure's symmetry forbids. Where it makes a site's atoms differ, the largest is given. An NQR line leaves out the hyperfine field of that order, which would split it.", "The remaining notes are on the crystal's structure and ground state.", "r²SCAN can give a metal moments that are too large, or that the real one lacks, and can choose the wrong order."], "caution": "Some of these results are doubtful; see the notes after them.", "structure": {"cell": {"a": 6.323, "c": 5.147}, "sites": [["Ti", "2a", 0, 0, 0], ["Mn", "4d", 0, 0.5, 0.25], ["Ga", "8h", 0.2993, 0.2993, 0]], "relaxed_in": "r²SCAN", "starting_structure": "a calculated one from the Alexandria database"}, "values": {"sites": {"Ti": {"Vzz_1e21_V_per_m2": 4.28, "asymmetry": 0.0, "isotope": "49Ti", "quadrupole_coupling_size_MHz": 25.5, "highest_NQR_line_MHz": 5.47}, "Mn": {"Vzz_1e21_V_per_m2": -5.84, "asymmetry": 0.0, "isotope": "55Mn", "quadrupole_coupling_size_MHz": 46.6, "highest_NQR_line_MHz": 14.0}, "Ga": {"Vzz_1e21_V_per_m2": -5.07, "asymmetry": 0.56, "Vzz_axis": "at right angles to c", "isotope": "69Ga", "quadrupole_coupling_size_MHz": 21.0, "highest_NQR_line_MHz": 11.0}}}, "ground_state": {"method": "r²SCAN", "program": "dft", "energy_above_hull_meV_per_atom": 74, "magnetic_order": "ferrimagnetic"}, "notes_on_the_results": {"notes": ["By Löwdin's projections, Ga's p orbital along the axis of Vzz holds 0.90 electrons, and the two across it 0.79 each on average. These counts move charge from anions to cations, so they compare only between sites with like neighbours, and to about 0.03 electron. In our tests an imbalance of under 0.2 electron followed the gradient poorly.", "At Ti and Mn, a coarser mesh of k-points may change the gradient by up to a quarter, or by 0.04 × 10²¹ V/m² where it is small."]}, "run_times": {"this_property": ["r²SCAN single point with electric field gradients, 2 runs (7 atoms, spin-polarised): 36 s (13×13×13 k-mesh) and 50 s (16×16×16 k-mesh) on 16 vCPUs (AMD EPYC).", "r²SCAN single point (7 atoms, 1,280 k-points, spin-polarised): 70 s on 4 vCPUs (AMD EPYC).", "Together these used 28 vCPU-minutes."]}}